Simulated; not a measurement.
{"formula": "La2MgRh4Bi3", "space_group": "P-4m2", "property": "electric field gradients and quadrupole couplings", "method": {"name": "r²SCAN", "program": "dft", "known_error": "In our tests on 74 crystals, 83 quadrupole couplings of various elements lay typically 10% from the measured ones, and within 25% four times in five, though small ones can be far off."}, "notes": ["The gradients are for atoms at rest. Vzz is the tensor's principal value of largest size. A coupling is the size of eQVzz/h, for the isotope's tabulated quadrupole moment Q (Stone, IAEA, INDC(NDS)-0833, 2021, and for Bi arXiv:2503.19488). A site's number counts its element's sites in the structure's order. The gradients are calculated with harder PAW data than usual, which can change the gradients at elements other than Bi by about a tenth.", "Spin–orbit coupling is left out, which can move the gradients at and beside Bi. In our tests it moved some heavy elements' by next to nothing, and Bi's in Bi₂Se₃ by over half."], "caution": "Some of these results are doubtful; see the notes after them.", "values": {"sites": {"La": {"Vzz_1e21_V_per_m2": 4.45, "asymmetry": 0.05, "isotope": "139La", "quadrupole_coupling_size_MHz": 22.2, "highest_NQR_line_MHz": 4.75}, "Mg": {"Vzz_1e21_V_per_m2": -0.17, "asymmetry": 0.0, "isotope": "25Mg", "quadrupole_coupling_size_MHz": 0.819, "highest_NQR_line_MHz": 0.246}, "Rh1": {"Vzz_1e21_V_per_m2": -2.15, "asymmetry": 0.0}, "Rh2": {"Vzz_1e21_V_per_m2": -0.65, "asymmetry": 0.0}, "Rh3": {"Vzz_1e21_V_per_m2": 9.44, "asymmetry": 0.45}, "Bi1": {"Vzz_1e21_V_per_m2": 1.25, "asymmetry": 0.0, "Vzz_axis": "along c", "isotope": "209Bi", "quadrupole_coupling_size_MHz": 12.7, "highest_NQR_line_MHz": 2.12}, "Bi2": {"Vzz_1e21_V_per_m2": -13.2, "asymmetry": 0.46, "Vzz_axis": "along c (towards a neighbouring Rh)", "isotope": "209Bi", "quadrupole_coupling_size_MHz": 134, "highest_NQR_line_MHz": 22.0}}}, "structure": {"cell": {"a": 4.428, "c": 11.494}, "sites": [["La", "2g", 0, 0.5, 0.2443], ["Mg", "1a", 0, 0, 0], ["Rh", "1c", 0.5, 0.5, 0.5], ["Rh", "1d", 0, 0, 0.5], ["Rh", "2g", 0, 0.5, 0.8625], ["Bi", "1b", 0.5, 0.5, 0], ["Bi", "2g", 0, 0.5, 0.6332]], "relaxed_in": "r²SCAN", "starting_structure": "a calculated one from the Alexandria database"}, "ground_state": {"method": "r²SCAN", "program": "dft", "energy_above_hull_meV_per_atom": 74, "magnetic_order": "none"}, "notes_on_the_results": {"notes": ["At Bi1, a coarser mesh of k-points changes the gradient by 12%.", "By Löwdin's projections, Bi1's p orbital along the axis of Vzz holds 1.19 electrons, and the two across it 1.30 each on average; Bi2's p orbital along the axis of Vzz holds 1.13 electrons, and the two across it 1.13 each on average. These counts move charge from anions to cations, so they compare only between sites with like neighbours, and to about 0.03 electron. In our tests an imbalance of under 0.2 electron followed the gradient poorly.", "At La, Mg, Rh1, Rh2 and Rh3, a coarser mesh of k-points may change the gradient by up to a quarter, or by 0.04 × 10²¹ V/m² where it is small."]}, "run_times": {"this_property": ["r²SCAN single point with electric field gradients (10 atoms, 1,690 k-points, 800 eV cutoff): 2.6 min on 16 vCPUs (Intel Xeon).", "r²SCAN single point with electric field gradients (10 atoms, 800 k-points, 800 eV cutoff): 4.4 min on 4 vCPUs (Intel Xeon).", "r²SCAN single point (10 atoms, 384 k-points): 50 s on 4 vCPUs (Intel Xeon).", "Together these used 62 vCPU-minutes."]}}